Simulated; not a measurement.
{"formula": "Hf2NbMn9", "space_group": "R-3m", "property": "electric field gradients and quadrupole couplings", "method": {"name": "r²SCAN", "program": "dft", "known_error": "In our tests on 74 crystals, none a known magnet or with a U, 83 quadrupole couplings lay typically 10% from the measured ones, but small ones can be far off, and in four salts with nearly degenerate d orbitals Fe's Mössbauer splittings were mostly 1.6 to 3 times too large."}, "notes": ["The gradients are for atoms at rest. Vzz is the tensor's principal value of largest size. A coupling is the size of eQVzz/h, for the isotope's tabulated quadrupole moment Q (Stone, IAEA, INDC(NDS)-0833, 2021). A site's number counts its element's sites in the structure's order.", "Spin–orbit coupling is left out, which can move the gradients at and beside Hf. In our tests it moved some heavy elements' by next to nothing, and Bi's in Bi₂Se₃ by over half.", "The remaining notes are on the crystal's structure and ground state.", "r²SCAN can give a metal moments that are too large, or that the real one lacks, and can choose the wrong order.", "r²SCAN's large moments on Mn made several metals' volumes over 5% too large in our tests."], "caution": "Some of these results are doubtful; see the notes after them.", "structure": {"cell": {"a": 5.112, "c": 24.2}, "sites": [["Hf", "6c", 0, 0, 0.1389], ["Nb", "3a", 0, 0, 0], ["Mn", "3b", 0, 0, 0.5], ["Mn", "6c", 0, 0, 0.3362], ["Mn", "18h", 0.1619, 0.8381, 0.249]], "relaxed_in": "r²SCAN", "starting_structure": "a calculated one from the Alexandria database"}, "values": {"sites": {"Hf": {"Vzz_1e21_V_per_m2": -4.38, "asymmetry": 0.52, "isotope": "177Hf", "quadrupole_coupling_size_MHz": 357, "highest_NQR_line_MHz": 74.3}, "Nb": {"Vzz_1e21_V_per_m2": -3.47, "asymmetry": 0.6, "Vzz_axis": "at 28° to its shortest bond (to Mn)", "isotope": "93Nb", "quadrupole_coupling_size_MHz": 26.9, "highest_NQR_line_MHz": 4.34}, "Mn1": {"Vzz_1e21_V_per_m2": -3.83, "asymmetry": 0.03, "isotope": "55Mn", "quadrupole_coupling_size_MHz": 30.6, "highest_NQR_line_MHz": 9.17}, "Mn2": {"Vzz_1e21_V_per_m2": -3.21, "asymmetry": 0.25, "isotope": "55Mn", "quadrupole_coupling_size_MHz": 25.6, "highest_NQR_line_MHz": 7.58}, "Mn3": {"Vzz_1e21_V_per_m2": -2.93, "asymmetry": 0.06, "isotope": "55Mn", "quadrupole_coupling_size_MHz": 23.4, "highest_NQR_line_MHz": 7.01}}}, "ground_state": {"method": "r²SCAN", "program": "dft", "energy_above_hull_meV_per_atom": 118, "magnetic_order": "antiferromagnetic"}, "notes_on_the_results": {"notes": ["By Löwdin's projections, Nb's d orbitals hold 4.48 electrons, and dxy + dx²−y² − (dxz + dyz)/2 − dz² is −0.08, with z along the axis of Vzz. These counts move charge from anions to cations, so they compare only between sites with like neighbours, and to about 0.03 electron. A positive imbalance makes Vzz more positive, but uneven p orbitals, which aren't counted, often outweigh it.", "At Hf, Mn1, Mn2 and Mn3, a coarser mesh of k-points may change the gradient by up to a quarter, or by 0.04 × 10²¹ V/m² where it is small.", "The gradients are those of the magnetic state, whose order, uneven filling of the orbitals or slight distortion can give a site a gradient or an asymmetry that the structure's symmetry forbids. Where it makes a site's atoms differ, the largest is given. Vzz runs from −2.93 to +2.33 at Mn3. An NQR line leaves out the hyperfine field of that order, which would split it.", "The remaining notes are on the crystal's structure and ground state.", "In its magnetic order, a distortion strains the crystal by up to 1.9% and shifts atoms by up to 0.08 Å, which is averaged out in the structure that is given."]}, "run_times": {"this_property": ["r²SCAN single point with electric field gradients, 2 runs (24 atoms, spin-polarised): 2.1 min (270 k-points) and 6.4 min (600 k-points) on 16 vCPUs (Intel Xeon).", "r²SCAN single point (24 atoms, 270 k-points, spin-polarised): 4.1 min on 16 vCPUs (Intel Xeon).", "Together these used 3.4 vCPU-hours."]}}